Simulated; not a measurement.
{"formula": "ThO2", "space_group": "Fm-3m", "property": "relaxed structure and ground state", "method": {"name": "r²SCAN0", "program": "dft", "in_general": "The crystal is relaxed with density functional theory in a plane-wave PAW code, using r²SCAN0, a hybrid of r²SCAN with a quarter of exact exchange, with spin. DFT starts from a learned potential's guess (PET-MAD or PET-OMat) where that lies near the starting structure, and from the starting structure too where the guess goes far. A few collinear magnetic orders are tried wherever a moment survives, and the relaxation keeps the starting symmetry unless such an order lowers it. All this is at 0 K, for perfectly ordered crystals, without zero-point energy, spin–orbit coupling, a Hubbard U or long-range dispersion forces. Here r²SCAN relaxes each crystal first and searches its magnetic orders. r²SCAN0 then relaxes it again on a coarser k-mesh, and its energy is corrected to the usual mesh by the change that r²SCAN shows between the two. In HSE06, where we tested it, that leaves an error of about 2 meV per atom in an insulator, and up to 20 in a metal. Where both functionals give a crystal no moments and a gap of over 0.15 eV, and r²SCAN shows that the coarser mesh displaces its structure, that is corrected in the same way."}, "notes": ["Thorium has no stable isotope, so this crystal is radioactive."], "values": {"volume_Å3_per_atom": 14.49, "density_g_per_cm3": 10.08, "formation_energy_eV_per_atom": -4.285, "band_gap_eV": 7.18, "least_direct_gap_eV": 7.28, "magnetic_order": "none"}, "structure": {"cell": {"a": 5.582}, "sites": [["Th", "4a", 0, 0, 0], ["O", "8c", 0.25, 0.25, 0.25]], "relaxed_in": "r²SCAN0", "starting_structure": "a measured one from the Crystallography Open Database", "before_relaxation": {"space_group": "Fm-3m", "cell": {"a": 5.592}, "sites": [["Th", "4a", 0, 0, 0], ["O", "8c", 0.25, 0.25, 0.25]]}}, "measured": ["Measured at an unlisted temperature: a = 5.592 Å (Hund and Dürrwächter, Zeitschrift für anorganische und allgemeine Chemie 265, 67, 1951; COD 1541590). The relaxed volume is 0.5% smaller."], "notes_on_the_results": {"notes": ["Relaxed ThO₂: space group Fm-3m, 3 atoms in the primitive cell, 14.49 Å³ per atom, 10.08 g/cm³", "Neighbours: Th has 8 O at 2.42 Å [ThO₈ cube]. O has 4 Th at 2.42 Å. The shortest Th–Th distance is 3.95 Å.", "Formation energy: −4.285 eV per atom, from fcc Th (space group Fm-3m) and O₂ molecules.", "Magnetism: no moments.", "r²SCAN had relaxed the crystal to 14.65 Å³ per atom.", "Band gap (r²SCAN0): 7.18 eV, indirect, from a point near k = (0.52, 0.52, 0) to a point near k = (0.66, 0.66, 0). At their nearest, the two edges' k-points lie 0.22 Å⁻¹ apart. The least direct gap is 7.28 eV, at a point near k = (0.6, 0.6, 0). On this structure r²SCAN's gap is 4.93 eV, and its least direct gap is 5.01 eV. Here k is in the reciprocal axes of the conventional cell."]}, "run_times": {"this_calculation": ["r²SCAN single point, 4 runs (3 atoms): from 3 s (6×6×6 k-mesh, spin-polarised) to 3 s (4×4×4 k-mesh) on 4 vCPUs, summing to 12 s.", "r²SCAN relaxation (3 atoms, 6×6×6 k-mesh, 4 steps): 4 s on 4 vCPUs (Intel Xeon 6975P-C).", "r²SCAN0 relaxation (3 atoms, 4×4×4 k-mesh, 4 steps): 6 s on 16 vCPUs (Intel Xeon).", "r²SCAN single point with band energies, 3 runs (3 atoms, 6×6×6 k-mesh): from 3 s (bands at 70 k-points) to 4 s (bands at 22 k-points) on 4 vCPUs, summing to 11 s.", "r²SCAN0 single point with band energies (3 atoms, 5×5×5 k-mesh, bands at 3 k-points): 4 s on 16 vCPUs (AMD EPYC).", "Together these used 4.5 vCPU-minutes."]}}